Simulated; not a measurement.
{"formula": "Cu5ZnGa2", "space_group": "P4/mmm", "property": "electric field gradients and quadrupole couplings", "method": {"name": "r²SCAN", "program": "dft", "known_error": "In our tests on 74 crystals, 83 quadrupole couplings of various elements lay typically 10% from the measured ones, and within 25% four times in five, though small ones can be far off."}, "notes": ["The gradients are for atoms at rest. Vzz is the tensor's principal value of largest size. A coupling is the size of eQVzz/h, for the isotope's tabulated quadrupole moment Q (Stone, IAEA, INDC(NDS)-0833, 2021). A site's number counts its element's sites in the structure's order."], "caution": "Some of these results are doubtful; see the notes after them.", "structure": {"cell": {"a": 4.133, "c": 5.833}, "sites": [["Cu", "1a", 0, 0, 0], ["Cu", "4i", 0, 0.5, 0.2473], ["Zn", "1d", 0.5, 0.5, 0.5], ["Ga", "1b", 0, 0, 0.5], ["Ga", "1c", 0.5, 0.5, 0]], "relaxed_in": "r²SCAN", "starting_structure": "a calculated one from the Open Quantum Materials Database"}, "values": {"sites": {"Cu1": {"Vzz_1e21_V_per_m2": 0.25, "asymmetry": 0.0, "Vzz_axis": "along c", "isotope": "63Cu", "quadrupole_coupling_size_MHz": 1.35, "highest_NQR_line_MHz": 0.673}, "Cu2": {"Vzz_1e21_V_per_m2": -1.01, "asymmetry": 0.98, "isotope": "63Cu", "quadrupole_coupling_size_MHz": 5.36, "highest_NQR_line_MHz": 3.08}, "Zn": {"Vzz_1e21_V_per_m2": -0.2, "asymmetry": 0.0, "isotope": "67Zn", "quadrupole_coupling_size_MHz": 0.605, "highest_NQR_line_MHz": 0.181}, "Ga1": {"Vzz_1e21_V_per_m2": -1.1, "asymmetry": 0.0, "isotope": "69Ga", "quadrupole_coupling_size_MHz": 4.54, "highest_NQR_line_MHz": 2.27}, "Ga2": {"Vzz_1e21_V_per_m2": 0.98, "asymmetry": 0.0, "isotope": "69Ga", "quadrupole_coupling_size_MHz": 4.07, "highest_NQR_line_MHz": 2.04}}}, "ground_state": {"method": "r²SCAN", "program": "dft", "energy_above_hull_meV_per_atom": 32, "magnetic_order": "none"}, "notes_on_the_results": {"notes": ["At Cu1, a coarser mesh of k-points changes the gradient by 11%.", "By Löwdin's projections, Cu1's d orbitals hold 9.78 electrons, and dxy + dx²−y² − (dxz + dyz)/2 − dz² is 0.00, with z along the axis of Vzz; Cu2's d orbitals hold 9.76 electrons, and dxy + dx²−y² − (dxz + dyz)/2 − dz² is −0.01, with z along the axis of Vzz. These counts move charge from anions to cations, so they compare only between sites with like neighbours, and to about 0.03 electron. A positive imbalance makes Vzz more positive, but uneven p orbitals, which aren't counted, often outweigh it.", "At Zn, Ga1 and Ga2, a coarser mesh of k-points may change the gradient by up to a quarter, or by 0.04 × 10²¹ V/m² where it is small.", "Where the asymmetry is near 1, Vzz's sign and axis say little."]}, "run_times": {"this_property": ["r²SCAN single point with electric field gradients (8 atoms, 3,920 k-points): 17 s on 16 vCPUs (AMD EPYC).", "r²SCAN single point with electric field gradients (8 atoms, 1,792 k-points): 35 s on 4 vCPUs (AMD EPYC).", "r²SCAN single point (8 atoms, 864 k-points): 25 s on 4 vCPUs (AMD EPYC).", "Together these used 8.5 vCPU-minutes."]}}